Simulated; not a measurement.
{"formula": "Bi2CuSnS5", "space_group": "Cmc2_1", "property": "plasma frequency and Fermi velocity", "method": {"name": "r²SCAN", "program": "The DFT code and BoltzTraP2 26.3.1", "known_error": "In our tests on 28 metals, its plasma frequencies missed the measured ones by 13% in the median and were mostly too high, most of all in the magnets Fe and FeSn, at 1.7 and 2.6 times the measured."}, "notes": ["BoltzTraP2 interpolated the bands from 133 irreducible k-points. The sums over the Fermi surface are at 300 K, without spin–orbit coupling. The plasma frequency is Drude's, unscreened. All electrons are taken to have one mean free path λ, which isn't calculated. Correlations that make electrons heavier are left out."], "structure": {"cell": {"a": 3.896, "b": 17.137, "c": 12.435}, "sites": [["Bi", "4a", 0, 0.0983, 0], ["Bi", "4a", 0, 0.1422, 0.432], ["Cu", "4a", 0, 0.4973, 0.733], ["Sn", "4a", 0, 0.2024, 0.7353], ["S", "4a", 0, 0.0514, 0.795], ["S", "4a", 0, 0.2901, 0.0914], ["S", "4a", 0, 0.2931, 0.3921], ["S", "4a", 0, 0.366, 0.7792], ["S", "4a", 0, 0.4962, 0.0475]], "relaxed_in": "r²SCAN", "starting_structure": "a calculated one from the Alexandria database"}, "values": {"plasma_frequency_eV": 1.78, "rms_fermi_velocity_1e5_m_per_s": 2.88, "resistivity_times_mean_free_path_1e-16_ohm_m2": 46.9, "lowest_plasma_frequency_eV": 1.62, "highest_plasma_frequency_eV": 1.99, "resistivity_times_mean_free_path_along_best_axis_1e-16_ohm_m2": 37.7, "resistivity_times_mean_free_path_along_worst_axis_1e-16_ohm_m2": 56.8}, "ground_state": {"method": "r²SCAN", "program": "dft", "energy_above_hull_meV_per_atom": 69, "magnetic_order": "none"}, "notes_on_the_results": {"notes": ["The plasma frequency is 1.99 eV along b, 1.70 along a and 1.62 along c, with a root mean square of 1.78. On their own k-mesh, these sums have 0.34 states per eV and atom at the Fermi level.", "The resistivity times λ is 37.7 × 10⁻¹⁶ Ω m² along b, 50.2 along a and 56.8 along c, with a harmonic mean of 46.9."]}, "run_times": {"this_property": ["r²SCAN single point with band energies, 3 runs (18 atoms, 120 k-points): from 20 s (bands at 48 k-points) to 82 s (bands at 320 k-points) on 16 vCPUs (AMD EPYC), summing to 2.2 min.", "BoltzTraP2, band interpolation and Boltzmann transport, 2 runs (18 atoms, 4 bands): 3 s (133 irreducible k-points) and 4 s (48 irreducible k-points) on 4 vCPUs (AMD EPYC).", "Together these used 36 vCPU-minutes."]}}